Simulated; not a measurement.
{"material": "amorphous SiO₂/largely crystalline HfO₂ with an oxide layer of 75% B and 25% P", "family": "dipole layers between amorphous silica and largely crystalline hafnia", "design": {"dopant": "P", "codopant": "B", "share": 75}, "added_cations_1e14_per_cm2": {"B": 5.44, "P": 1.81}, "method": "Learned potentials made this structure. NEP89 quenched the two films, and PET-MAD relaxed them, and then, with every mass set to 25 u, melted the middle of the stack at 5000 K, held it at 3200 K for 4.5 ps, cooled it to 1400 K in 9 ps and then to 100 K, and relaxed it. r²SCAN at 500 eV (PAW, Γ point, dipole correction) then relaxed it for up to 12 steps, towards 0.12 eV/Å. Atoms tagged 0 stayed where the potentials put them, and those tagged 2 moved as one body. The undoped stacks' and crystalline oxides' values were calculated beforehand in the DFT code, with the same PAW files. A threshold shift is the vacuum step of a blank, which is the same stack with a layer of HfO₂, less this stack's. In trials with P alone, no chain of bonds joined the silica to the hafnia in 3 of 16 cells. The shift of such a cell is that of two separate faces with the oxide between them, and not of a bonded gate stack.", "check_against_measurements": "This method missed its check: for six elements, differences between mean shifts were 0.32 V off, where 0.25 was allowed and predicting no change gives 0.44. That supports a large change's direction, and not its size. The other quantities are unchecked. No measured shift was compared for B. No measured shift was compared for P.", "limits": "There is no silicon channel, gate metal or fixed charge, and the layer was put at the interface by hand. The potentials have no explicit long-range electrostatics. PET-MAD's energies favour large dipoles more than r²SCAN's do, so it probably exaggerates differences between layers. The slab's free faces can set its gap. The melt's height is fixed by an assumed volume for each oxide, which the added thickness mostly repeats.", "note": "This is one small glass. Its step scatters from glass to glass by 0.6 to 1.2 V, depending on the layer, so only the mean of many is a prediction. A state's shares are as the DFT code divides it among the atoms, and another division would give other shares.", "zero_of_the_shifts": "The blank only adds HfO₂ to HfO₂, which should shift nothing, yet its vacuum step lies 0.26 ± 0.05 V from that of the stack with no layer, for an unknown cause. So the zero of these shifts is unsure by about that much, and those from the blank were mostly more negative than the measured ones.", "threshold_shift_of_all_cells_V": {"mean": -0.31, "standard_error": 0.099, "cells": 124, "mean_from_the_stack_with_no_layer": -0.061}, "r2SCAN": {"vacuum_step_hafnia_less_silica_eV": 0.683, "slab_gap_eV": 3.471, "highest_filled_state_shares": {"O": 0.95, "Si": 0.0, "Hf": 0.05, "P": 0.0, "B": 0.0}, "lowest_empty_state_shares": {"O": 0.72, "Si": 0.26, "Hf": 0.01, "P": 0.0, "B": 0.0}, "threshold_shift_V": -1.959, "largest_force_left_eV_per_angstrom": 0.088, "dopants": {"B": {"effective_coordination_number": 2.91, "oxygen_bond_angstrom": 1.368, "share_of_its_oxygens_on_Si": 0.28, "share_of_its_oxygens_on_Hf": 0.67}, "P": {"effective_coordination_number": 3.93, "oxygen_bond_angstrom": 1.533, "share_of_its_oxygens_on_Si": 0.38, "share_of_its_oxygens_on_Hf": 0.5}}, "Si_O_Si_bridges": 43, "oxygens_on_one_Si": 10, "O_O_bonds": 0}, "structure_from_the_learned_potentials": {"cell_angstrom": [10.5, 10.5, 29.0], "elements": "O O O O O O Si O Si Si Si O O O O O Si Si Si O O O O O O Si Si Si O O O Si O O O O Si O O O O Si O O O O Si Si O O Si Si O O Si O O O O O Si Si Si Si O O O Si O O O Si O O Hf O O Hf Hf Hf O O O Hf O O O O Hf O O O Hf O O Hf O O O O Hf O Hf O O Hf O O O O O O Hf Hf Hf O Hf Hf O O O Hf Hf O Hf O O O Hf O Hf O O O O O O O O Hf Hf O O Hf P B O O O O P O B O O B O O O O B O O B B O", "tags": "0100011001001011101011011001110111101000011011110111000011000001101010102222111211211221221221212221112212222111221111111222111212112121212222111111111111111111111111", "positions_angstrom": [[2.609, 7.785, 8.268], [7.446, 1.973, 10.525], [5.663, 5.964, 8.485], [4.306, 8.141, 6.32], [8.296, 1.01, 6.156], [4.42, 6.089, 13.687], [9.006, 9.831, 12.213], [8.242, 5.737, 7.48], [5.286, 4.387, 8.419], [9.891, 4.041, 11.76], [10.488, 8.053, 6.434], [6.395, 3.799, 7.409], [3.332, 3.369, 12.617], [2.153, 3.563, 5.7], [5.465, 3.357, 9.651], [1.291, 9.812, 9.314], [2.312, 4.258, 11.724], [8.825, 5.439, 5.993], [1.276, 8.218, 9.062], [3.838, 4.085, 7.757], [3.616, 9.358, 10.764], [2.631, 5.852, 11.797], [0.274, 1.742, 5.99], [5.15, 0.847, 10.315], [6.164, 8.86, 10.473], [6.728, 1.001, 6.486], [0.624, 3.317, 6.234], [3.512, 9.203, 12.366], [7.731, 6.859, 9.784], [9.882, 10.4, 10.961], [6.477, 1.127, 8.114], [4.949, 9.792, 9.961], [0.862, 4.038, 12.418], [8.346, 8.427, 11.766], [3.196, 3.857, 15.321], [6.797, 8.0, 7.504], [0.809, 3.42, 9.381], [1.538, 8.068, 5.916], [9.853, 0.628, 8.184], [2.889, 5.972, 6.244], [6.051, 10.086, 6.063], [1.584, 7.069, 11.918], [0.814, 1.856, 9.822], [4.785, 4.361, 5.34], [3.616, 0.054, 13.2], [2.18, 3.941, 10.123], [3.268, 2.714, 14.116], [0.15, 0.415, 9.586], [9.567, 6.902, 5.696], [10.055, 4.142, 10.145], [7.77, 2.007, 12.119], [7.134, 7.708, 11.003], [9.976, 4.324, 5.664], [4.895, 9.647, 8.384], [7.15, 6.618, 8.297], [6.222, 2.207, 5.503], [0.047, 7.895, 15.613], [1.052, 7.443, 10.448], [7.487, 4.775, 5.231], [0.604, 3.731, 7.788], [3.409, 4.463, 6.223], [5.507, 8.925, 7.066], [6.265, 3.812, 5.789], [6.153, 1.868, 9.559], [2.202, 8.355, 12.668], [0.049, 7.833, 8.085], [9.234, 2.658, 12.208], [2.859, 7.511, 6.684], [6.348, 6.667, 12.038], [9.984, 9.557, 6.085], [7.916, 0.454, 12.625], [9.77, 0.587, 6.577], [8.966, 3.665, 21.755], [1.974, 8.916, 21.762], [7.217, 10.33, 22.241], [3.717, 1.27, 23.769], [10.444, 5.203, 20.186], [1.43, 2.706, 16.308], [1.552, 3.94, 19.694], [5.468, 2.417, 23.343], [10.179, 7.582, 18.392], [5.952, 4.246, 14.868], [3.722, 8.961, 23.721], [7.194, 1.199, 18.567], [4.841, 8.387, 12.807], [1.97, 6.194, 21.953], [7.22, 6.521, 23.765], [1.673, 5.686, 18.564], [7.218, 5.08, 22.239], [1.969, 3.666, 21.758], [4.872, 4.864, 17.714], [5.472, 3.663, 21.756], [3.718, 10.329, 22.244], [2.643, 6.308, 16.4], [8.968, 8.914, 21.759], [8.732, 3.82, 16.443], [0.22, 6.52, 23.767], [5.467, 0.943, 21.955], [7.219, 1.271, 23.765], [4.998, 7.25, 16.76], [0.365, 9.498, 18.523], [9.905, 2.143, 16.388], [8.968, 2.418, 23.34], [3.72, 3.712, 23.715], [6.204, 9.826, 17.794], [1.971, 7.665, 23.345], [1.969, 0.944, 21.954], [0.218, 1.272, 23.767], [3.72, 6.519, 23.765], [0.356, 6.71, 12.877], [4.141, 7.756, 19.549], [3.682, 4.818, 20.005], [0.219, 10.331, 22.243], [3.719, 5.08, 22.239], [6.124, 8.746, 16.095], [0.208, 10.235, 20.175], [5.539, 3.957, 19.539], [0.642, 6.297, 16.936], [7.228, 5.0, 20.051], [8.193, 8.816, 15.587], [7.318, 7.579, 19.358], [5.47, 7.666, 23.341], [1.969, 2.417, 23.343], [0.218, 8.962, 23.718], [4.539, 5.359, 15.66], [3.871, 10.012, 19.997], [5.495, 2.126, 19.066], [8.969, 0.941, 21.953], [5.945, 8.899, 19.662], [5.467, 8.914, 21.756], [3.556, 6.307, 18.29], [7.129, 10.39, 20.159], [5.47, 6.192, 21.95], [2.26, 8.74, 18.589], [7.216, 8.963, 23.715], [8.231, 3.904, 14.571], [7.219, 3.714, 23.717], [8.142, 2.441, 19.831], [0.216, 3.713, 23.714], [0.218, 5.081, 22.24], [8.969, 7.666, 23.344], [8.97, 6.193, 21.953], [10.497, 2.683, 20.08], [8.82, 6.287, 19.427], [9.346, 8.281, 14.763], [4.452, 0.416, 14.251], [2.139, 2.951, 18.103], [8.863, 6.959, 14.035], [4.545, 1.756, 14.456], [0.369, 4.455, 16.147], [5.483, 7.075, 13.284], [7.396, 2.702, 17.212], [10.037, 0.952, 17.078], [5.114, 10.016, 15.015], [6.352, 7.377, 14.468], [9.224, 2.845, 20.484], [9.747, 9.333, 13.64], [9.092, 0.275, 17.76], [6.736, 2.86, 13.031], [8.99, 5.475, 17.584], [6.953, 3.669, 14.15], [1.926, 1.923, 14.537], [9.029, 5.313, 12.316], [3.29, 8.927, 19.455], [9.583, 6.313, 13.042], [0.846, 0.542, 17.108]]}, "structure_after_r2SCAN": {"cell_angstrom": [10.5, 10.5, 29.0], "elements": "O O O O O O Si O Si Si Si O O O O O Si Si Si O O O O O O Si Si Si O O O Si O O O O Si O O O O Si O O O O Si Si O O Si Si O O Si O O O O O Si Si Si Si O O O Si O O O Si O O Hf O O Hf Hf Hf O O O Hf O O O O Hf O O O Hf O O Hf O O O O Hf O Hf O O Hf O O O O O O Hf Hf Hf O Hf Hf O O O Hf Hf O Hf O O O Hf O Hf O O O O O O O O Hf Hf O O Hf P B O O O O P O B O O B O O O O B O O B B O", "tags": "0100011001001011101011011001110111101000011011110111000011000001101010102222111211211221221221212221112212222111221111111222111212112121212222111111111111111111111111", "positions_angstrom": [[2.609, 7.785, 8.268], [7.554, 2.074, 10.461], [5.663, 5.964, 8.485], [4.306, 8.141, 6.32], [8.296, 1.01, 6.156], [4.484, 6.396, 13.664], [9.084, 9.922, 12.156], [8.242, 5.737, 7.48], [5.286, 4.387, 8.419], [10.005, 4.153, 11.749], [10.488, 8.053, 6.434], [6.395, 3.799, 7.409], [3.494, 3.501, 12.494], [2.153, 3.563, 5.7], [5.48, 3.366, 9.648], [1.343, 9.859, 9.217], [2.433, 4.362, 11.64], [8.825, 5.439, 5.993], [1.284, 8.256, 9.053], [3.838, 4.085, 7.757], [3.681, 9.435, 10.747], [2.759, 5.954, 11.676], [0.274, 1.742, 5.99], [5.274, 0.863, 10.344], [6.267, 8.895, 10.375], [6.728, 1.001, 6.486], [0.624, 3.317, 6.234], [3.637, 9.332, 12.361], [7.78, 6.864, 9.758], [9.97, 10.47, 10.914], [6.477, 1.127, 8.114], [5.025, 9.825, 9.952], [0.996, 4.141, 12.359], [8.432, 8.514, 11.705], [3.328, 4.035, 15.188], [6.797, 8.0, 7.504], [0.864, 3.466, 9.372], [1.538, 8.068, 5.916], [9.853, 0.628, 8.184], [2.889, 5.972, 6.244], [6.051, 10.086, 6.063], [1.726, 7.166, 11.917], [0.887, 1.898, 9.775], [4.785, 4.361, 5.34], [3.699, 0.194, 13.171], [2.251, 4.006, 10.051], [3.408, 2.875, 14.01], [0.217, 0.464, 9.546], [9.567, 6.902, 5.696], [10.133, 4.217, 10.127], [7.88, 2.117, 12.065], [7.226, 7.765, 10.964], [9.976, 4.324, 5.664], [4.895, 9.647, 8.384], [7.15, 6.618, 8.297], [6.222, 2.207, 5.503], [0.261, 8.133, 15.522], [1.091, 7.569, 10.487], [7.487, 4.775, 5.231], [0.604, 3.731, 7.788], [3.409, 4.463, 6.223], [5.507, 8.925, 7.066], [6.265, 3.812, 5.789], [6.225, 1.904, 9.559], [2.38, 8.417, 12.686], [0.049, 7.833, 8.085], [9.347, 2.764, 12.176], [2.859, 7.511, 6.684], [6.427, 6.767, 12.008], [9.984, 9.557, 6.085], [8.004, 0.556, 12.556], [9.77, 0.587, 6.577], [9.217, 3.974, 21.605], [2.224, 9.225, 21.612], [7.468, 10.639, 22.09], [3.968, 1.579, 23.619], [10.681, 5.491, 20.036], [1.579, 2.945, 16.174], [1.773, 4.217, 19.562], [5.719, 2.726, 23.193], [10.406, 7.88, 18.295], [6.005, 4.459, 14.661], [3.973, 9.27, 23.57], [7.396, 1.499, 18.444], [5.048, 8.618, 12.726], [2.221, 6.503, 21.802], [7.47, 6.83, 23.614], [1.907, 5.979, 18.463], [7.469, 5.389, 22.089], [2.22, 3.976, 21.608], [5.085, 5.124, 17.577], [5.722, 3.972, 21.606], [3.969, 10.638, 22.094], [2.844, 6.509, 16.288], [9.219, 9.223, 21.608], [8.919, 4.133, 16.318], [0.471, 6.83, 23.617], [5.718, 1.252, 21.805], [7.47, 1.58, 23.615], [5.171, 7.517, 16.68], [0.587, 9.8, 18.375], [10.032, 2.428, 16.24], [9.218, 2.727, 23.19], [3.971, 4.021, 23.564], [6.387, 10.134, 17.655], [2.222, 7.974, 23.194], [2.22, 1.253, 21.804], [0.469, 1.581, 23.617], [3.971, 6.828, 23.615], [0.547, 6.772, 12.919], [4.352, 8.071, 19.425], [3.946, 5.128, 19.859], [0.47, 10.64, 22.093], [3.97, 5.389, 22.088], [6.311, 8.976, 16.033], [0.463, 10.555, 20.005], [5.8, 4.235, 19.401], [0.829, 6.535, 16.869], [7.48, 5.308, 19.902], [8.384, 9.0, 15.527], [7.524, 7.887, 19.188], [5.72, 7.975, 23.19], [2.22, 2.726, 23.192], [0.469, 9.271, 23.568], [4.631, 5.549, 15.591], [4.093, 10.334, 19.835], [5.694, 2.403, 18.947], [9.22, 1.25, 21.802], [6.161, 9.207, 19.532], [5.718, 9.224, 21.606], [3.785, 6.597, 18.207], [7.366, 10.687, 20.005], [5.72, 6.501, 21.8], [2.486, 9.056, 18.423], [7.467, 9.272, 23.565], [8.303, 4.143, 14.47], [7.47, 4.023, 23.566], [8.354, 2.735, 19.703], [0.467, 4.022, 23.564], [0.469, 5.39, 22.09], [9.22, 7.975, 23.193], [9.22, 6.502, 21.803], [10.712, 2.986, 19.93], [9.05, 6.611, 19.333], [9.525, 8.447, 14.71], [4.583, 0.58, 14.183], [2.32, 3.258, 17.933], [9.043, 7.098, 14.027], [4.68, 1.921, 14.366], [0.551, 4.721, 16.0], [5.618, 7.287, 13.254], [7.574, 3.091, 17.153], [10.195, 1.239, 16.924], [5.284, 10.195, 14.918], [6.544, 7.587, 14.386], [9.442, 3.157, 20.35], [9.882, 9.461, 13.542], [9.265, 0.549, 17.603], [6.855, 2.987, 12.948], [9.25, 5.774, 17.481], [7.039, 3.865, 14.034], [2.05, 2.11, 14.395], [9.187, 5.462, 12.283], [3.51, 9.248, 19.303], [9.756, 6.426, 13.048], [1.017, 0.855, 16.939]]}, "run_times": ["melt and quench of 2 cells with the learned potential PET-MAD, 64 runs (166 atoms): 1,981 to 5,864 s each on 4 vCPUs (AMD EPYC, Intel Xeon).", "r²SCAN relaxation, 127 runs (166 atoms): 99 to 917 s each on 16 vCPUs (AMD EPYC, Intel Xeon).", "HSE06 single point, 4 runs (166 atoms): 399 to 1,049 s each on 16 vCPUs (AMD EPYC, Intel Xeon)."]}